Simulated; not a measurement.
{"formula": "TlPu(SO4)2", "space_group": "C2/m", "property": "effective masses", "method": {"name": "r²SCAN without spin–orbit coupling or phonons, as the bare bands' conductivity masses, averaged over each edge's carriers at 300 K", "program": "The DFT code and BoltzTraP2 26.3.1"}, "notes": ["A carrier's mass is the harmonic mean over directions.", "The distance to the next band is the least at one k-point, among the states within 0.1 eV of the edge.", "A density-of-states mass is that of one band with both spins which would hold as many carriers.", "The moments are held in their order, which a real crystal may have lost at 300 K. Another order, even of nearly the same energy, can halve or double a heavy mass.", "Values are capped at 50 mₑ. A heavier mass is only rough, and the interpolation's noise can make it far too light.", "In reality an actinide's 5f bands are much changed by spin–orbit coupling and by correlation, which are left out, so the figures for any edge that is made of them are only a rough guide.", "Coordinates of k are in the reciprocal axes of the conventional cell.", "The remaining notes are on the crystal's structure and ground state.", "A partly filled 5f shell has several states in r²SCAN, and a calculation can end in one that is up to 0.1 eV per atom above the lowest, with another gap and another ranking of the magnetic orders. An order of the 5f electrons can distort a crystal far more here than it really does: in our tests it strained a cubic one by 3.5%.", "r²SCAN puts the filled 5f levels of plutonium too high and the empty ones too low, so the real gap may be much wider than r²SCAN's, as it was by 1.5 to 2 eV in our tests of three dioxides.", "The ground state's two gaps alone don't show whether spin–orbit coupling has inverted the bands.", "With spin–orbit coupling a gap in r²SCAN is usually too narrow, unless the bands are inverted, so it needn't be nearer the real one than the gap without.", "r²SCAN can choose the wrong magnetic order, or give one to a crystal that really has none."], "caution": "Some of these results are doubtful; see the notes after them.", "values": {"electron_mass_mₑ": 14, "electron_masses_by_direction_mₑ": {"along b": 6.0, "at 4° from a": 25, "at 4° from the normal to the ab plane": "over 50"}, "electron_density_of_states_mass_mₑ": 12, "effective_density_of_conduction_states_at_300_K_per_cm3": 1e+21, "conduction_bottom_at": "zone-boundary point k = (0.5, 0.5, 0)", "distance_to_the_next_conduction_band_of_its_spin_eV": 0.01, "distance_to_the_conduction_bottom_of_the_other_spin_eV": 1.58, "hole_mass_mₑ": "over 50", "hole_masses_by_direction_mₑ": {"along a": "over 50", "along b": "over 50", "normal to the ab plane": "over 50"}, "hole_density_of_states_mass_mₑ": 30, "effective_density_of_valence_states_at_300_K_per_cm3": 4.1e+21, "valence_top_at": "zone-boundary point k = (0, 0, 0.5)", "distance_to_the_next_valence_band_of_its_spin_eV": 0.17, "distance_to_the_valence_top_of_the_other_spin_eV": 2.81}, "structure": {"cell": {"a": 8.134, "b": 5.413, "c": 8.848, "beta": 93.92}, "sites": [["Tl", "2a", 0, 0, 0], ["Pu", "2c", 0, 0, 0.5], ["S", "4i", 0.4018, 0, 0.7214], ["O", "4i", 0.2849, 0, 0.5825], ["O", "4i", 0.321, 0, 0.862], ["O", "8j", 0.0073, 0.2762, 0.7103]], "relaxed_in": "r²SCAN", "starting_structure": "a calculated one from the Alexandria database"}, "ground_state": {"method": "r²SCAN", "program": "dft", "energy_above_hull_meV_per_atom": 0, "magnetic_order": "ferromagnetic", "kind_of_order_is_decided_in_this_method": false}, "notes_on_the_results": {"notes": ["Electrons, whose edge lies at the zone-boundary point k = (0.5, 0.5, 0): 5.99 mₑ along b, 25.4 at 4° from a and 280 at 4° from the normal to the ab plane, with a harmonic mean of 14.3. Their density-of-states mass, that of one band with both spins which would hold as many carriers as all their valleys do, is 11.8 mₑ. At the edge's own wavevector, the next band of its spin lies 0.16 eV higher. Among the states within 0.1 eV of the edge, that vertical distance falls to about 0.01 eV. The other spin's edge lies about 1.58 eV higher.", "The valence band comes within 0.02 eV of its top at the zone-boundary point k = (0.5, 0.5, 0) too.", "Holes, whose edge lies at the zone-boundary point k = (0, 0, 0.5): 1300 mₑ along a, 2400 along b and 17000 normal to the ab plane, with a harmonic mean of 2400. Their band comes within 0.02 eV of that edge at the zone-boundary point k = (0.5, 0.5, 0), where the gap counts as direct. Their density-of-states mass, that of one band with both spins which would hold as many carriers as all their valleys do, is 29.8 mₑ. At the edge's own wavevector, the next band of its spin lies 0.19 eV lower. Among the states within 0.1 eV of the edge, that vertical distance falls to about 0.17 eV. The other spin's edge lies about 2.81 eV lower.", "The gap of these bands, 1.02 eV, is well under HSE06's, 3.73, so their edges may be other states than the real ones, or have other shapes.", "The remaining notes are on the crystal's structure and ground state.", "The crystal's relaxation moved far from the starting structure.", "The crystal's relaxation began in space group P-3m1 with 12 atoms in the primitive cell, and didn't keep that symmetry.", "The ground state's moments on plutonium are the spins alone, without the orbital moments that spin–orbit coupling brings. The real moments on plutonium, and their order, may be quite different, or they may vanish.", "The magnetic order is undecided, since the lowest states are too close to rank with confidence."], "on_the_method": {"known_error": "We have no test on magnets or on bands as narrow as its electrons' and holes', whose masses depend strongly on the functional, and whose real carriers often hop as small polarons."}}, "run_times": {"this_property": ["r²SCAN single point with band energies, 6 runs (12 atoms, 243 k-points, spin-polarised): from 20 s (bands at 1 k-point) to 70 s (bands at 299 k-points) on 16 vCPUs (Intel Xeon), summing to 4.8 min.", "BoltzTraP2, band interpolation and Boltzmann transport (12 atoms, 4 bands, 380 irreducible k-points): 5 s on 4 vCPUs (AMD EPYC).", "Together these used 76 vCPU-minutes."]}}